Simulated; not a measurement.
{"formula": "Na2LaSmS4", "space_group": "P2/m", "property": "band gap", "method": {"name": "HSE06, without phonons or spin–orbit coupling", "program": "our DFT code", "known_error": "In our tests on six semiconductors with 4f electrons in the core, HSE06's gap was narrower than the measured one, mostly an edge of absorption, by 0.35 eV on average and by up to 0.6."}, "notes": ["HSE06's band edges were sought on its k-mesh, at points where the ground state's bands lie at or near their edges, and where its own levels pointed to a narrower gap. So a place that symmetry doesn't fix is usually taken from those bands, and is only rough.", "Real 4f levels can lie within the gap, and absorb light below it.", "Coordinates of k are in the reciprocal axes of the conventional cell.", "The remaining notes are on the crystal's structure and ground state.", "Sm is calculated as trivalent, with its 4f electrons held in the core, so their moment and levels are left out. Its PAW file is pslibrary's, regenerated with an added f projector that was set by agreement with VASP.", "Sm's empty 4f level may really lie below the conduction band, and narrow the gap."], "structure": {"cell": {"a": 7.047, "b": 4.142, "c": 7.18, "beta": 109.85}, "sites": [["Na", "1a", 0, 0, 0], ["Na", "1f", 0, 0.5, 0.5], ["La", "1e", 0.5, 0.5, 0], ["Sm", "1g", 0.5, 0, 0.5], ["S", "2m", 0.2641, 0, 0.7476], ["S", "2n", 0.2667, 0.5, 0.2619]], "relaxed_in": "r²SCAN", "starting_structure": "a calculated one from the Alexandria database"}, "values": {"band_gap_eV": 3.22, "gap_type": "indirect", "valence_top_at": "near k = (0.07, 0.06, −0.23)", "conduction_bottom_at": "zone-boundary point k = (0.5, 0.5, −0.5)", "least_direct_gap_eV": 3.29, "least_direct_gap_at": "Γ"}, "ground_state": {"method": "r²SCAN", "program": "our DFT code", "energy_above_hull_meV_per_atom": 4, "band_gap_eV": 2.71, "magnetic_order_without_4f_moments": "none"}, "run_times": {"this_property": ["Our DFT code, HSE06 single point with band energies (8 atoms, 54 k-points, bands at 7 k-points): 2.1 min on 16 vCPUs (Intel Xeon)."]}}